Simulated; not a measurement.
{"formula": "SrSiO3", "space_group": "R-3c", "property": "refractive index and optical absorption", "method": {"name": "r²SCAN by independent particles, moved to HSE06's gap, without excitons, local fields, phonons or spin–orbit coupling", "program": "dft", "known_error": "In our tests on 54 crystals with direct gaps over 1.2 eV, it missed the refractive index measured below the gap by 3% on average, while Abbe numbers were about a quarter too high, and absorption near the edge was often only half the measured."}, "notes": ["The onsets share the error of HSE06's gap. In our tests on 19 crystals other than halides to which it gave over 6 eV, HSE06 missed the measured gap, mostly an edge of absorption, by 0.65 eV on average, and was usually too narrow.", "The remaining notes are on the crystal's structure and ground state.", "The gap in r²SCAN is typically 20 to 30% too narrow, by our tests."], "caution": "The crystal's structure or ground state is in some doubt; see the notes after the results.", "values": {"refractive_index_at_long_wavelengths": 1.62, "electronic_permittivity": 2.63, "refractive_index_at_589_nm": 1.63, "refractive_index_at_589_nm_by_polarisation": {"across c": 1.63, "along c": 1.64}, "birefringence_at_long_wavelengths": 0.014, "birefringence_at_589_nm": 0.015, "abbe_number": 67, "onset_of_direct_absorption_at_1_per_μm_eV": 7.0, "onset_above_band_gap_eV": 0.81, "onset_of_direct_absorption_at_10_per_μm_eV": 7.69, "direct_absorption_at_589_nm_per_μm": 0, "efficiency_of_an_ideal_solar_cell_0.5_μm_thick_by_direct_absorption_percent": 0.0}, "measured": ["Measured on SrSiO3 (monoclinic): refractive index 1.637 (at 589 nm, larger of two listed indices).", "Measured on SrSiO3 (C2/c): refractive index 1.599 (at 589 nm, in the basal plane).", "Measured on SrSiO3 (hexagonal Sr3Si3O9): refractive index 1.634 (single crystal, at 656.3 nm, along c).", "Measured on SrSiO3 (monoclinic): refractive index 1.599 (at 589 nm, smaller of two listed indices).", "Measured on SrSiO3 (hexagonal Sr3Si3O9): refractive index 1.599 (single crystal, at 589 nm, in the basal plane).", "Measured on SrSiO3 (C2/c): refractive index 1.637 (at 589 nm, along c).", "Measured on SrSiO3 (hexagonal Sr3Si3O9): refractive index 1.596 (single crystal, at 656.3 nm, in the basal plane).", "Measured on SrSiO3 (hexagonal Sr3Si3O9): refractive index 1.637 (single crystal, at 589 nm, along c)."], "structure": {"cell": {"a": 7.027, "c": 31.053}, "sites": [["Sr", "6b", 0, 0, 0], ["Sr", "12c", 0, 0, 0.1614], ["Si", "18e", 0.253, 0, 0.25], ["O", "18e", 0.7871, 0, 0.25], ["O", "36f", 0.002, 0.3643, 0.2951]], "relaxed_in": "r²SCAN", "starting_structure": "a calculated one from the Open Quantum Materials Database"}, "ground_state": {"method": "r²SCAN", "program": "dft", "energy_above_hull_meV_per_atom": 83, "magnetic_order": "none"}, "notes_on_the_results": {"notes": ["Every transition is moved up by 1.09 eV, which makes the least direct gap 6.22 eV, as in HSE06. The band gap in HSE06 is 6.19 eV, and without phonons nothing is absorbed between the two.", "The transition across r²SCAN's least direct gap, at Γ, is forbidden or nearly so: its Kane energy 2|p|²/m is under 0.01 eV. The first transition at that point whose mean Kane energy is 1 eV or more lies 0.79 eV higher.", "Direct absorption that is under 1 per μm, but can still matter in a thick piece, begins at the least direct gap of 6.22 eV.", "Some polarisation reaches 1 per μm at 7.00 eV, and at 7.31 eV all of them do, a spread of 0.32 eV. By axis, it is first reached at 7.00 eV across c and 7.31 eV along c.", "Up to 13 eV, the mean ε₂, smoothed by 0.1 eV, has peaks of 3.8 at 10.9 eV and 3.1 at 11.7 eV.", "The remaining notes are on the crystal's structure and ground state.", "The crystal's relaxation began in space group C2/c with 30 atoms in the primitive cell, and ended within 0.03 Å of the higher symmetry of space group R-3c.", "The crystal lies 83 meV per atom above another structure of this formula, a measured one (COD 2006166) in space group C2/c."]}, "run_times": {"this_property": ["HSE06 single point with band energies (30 atoms, 15 k-points, bands at 7 k-points): 33 s on 16 vCPUs (AMD EPYC).", "r²SCAN single point with independent-particle optics (30 atoms, 48 k-points, 24-point k-mesh for the optics, 219 bands, k·p interpolation between the k-points): 64 s on 16 vCPUs (AMD EPYC).", "r²SCAN single point with independent-particle optics (30 atoms, 48 k-points, 1 k-point for the optics, 88 empty bands): 18 s on 16 vCPUs (Intel Xeon).", "Together these used 31 vCPU-minutes."]}}